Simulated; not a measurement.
{"formula": "(NH4)2BeF4", "space_group": "Pnma", "property": "band gap", "method": {"name": "HSE06, without phonons or spin–orbit coupling, but for the values that name the coupling", "program": "dft", "known_error": "In our tests on crystals of molecules or rare-gas atoms, HSE06's gap was 2 to 4.6 eV narrower than our G₀W₀'s and 3.8 narrower than one measured band gap, though 0.3 above one edge of absorption."}, "notes": ["Coordinates of k are in the reciprocal axes of the conventional cell."], "structure": {"cell": {"a": 7.383, "b": 5.95, "c": 10.305}, "sites": [["N", "4c", 0.0652, 0.25, 0.1991], ["N", "4c", 0.3046, 0.25, 0.8988], ["H", "4c", 0.0356, 0.25, 0.2957], ["H", "4c", 0.1672, 0.25, 0.8788], ["H", "4c", 0.3786, 0.25, 0.8143], ["H", "4c", 0.446, 0.25, 0.354], ["H", "8d", 0.1427, 0.1114, 0.1781], ["H", "8d", 0.1626, 0.6107, 0.4525], ["Be", "4c", 0.2428, 0.25, 0.5789], ["F", "4c", 0.248, 0.25, 0.429], ["F", "4c", 0.438, 0.25, 0.6373], ["F", "8d", 0.1484, 0.0325, 0.6247]], "relaxed_in": "r²SCAN+rVV10", "starting_structure": "a measured one from the Crystallography Open Database"}, "values": {"band_gap_eV": 9.07, "gap_type": "direct", "valence_top_at": "Γ", "conduction_bottom_at": "Γ", "least_direct_gap_eV": 9.07, "band_gap_with_spin_orbit_eV": 9.07}, "ground_state": {"method": "r²SCAN+rVV10", "program": "dft", "energy_above_hull_meV_per_atom": 0, "band_gap_eV": 7.51, "magnetic_order": "none"}, "notes_on_the_results": {"notes": ["The valence bands are as high at a point near k = (0, 0.27, 0), to within 0.01 eV.", "Spin–orbit coupling doesn't change the gap in r²SCAN on this structure, and so is taken not to change HSE06's."]}, "run_times": {"this_property": ["HSE06 single point with band energies (60 atoms, 18 k-points, bands at 7 k-points): 39 s on 16 vCPUs (Intel Xeon).", "r²SCAN single point (60 atoms, 24 k-points): 16 s on 4 vCPUs (AMD EPYC).", "r²SCAN single point (60 atoms, 80 k-points): 23 s on 16 vCPUs (Intel Xeon).", "r²SCAN single point with band energies, 2 runs (60 atoms, 24 k-points): 11 s (bands at 11 k-points) and 20 s (bands at 57 k-points) on 16 vCPUs.", "r²SCAN+SOC single point with band energies (60 atoms, 24 k-points, with a search for the band edges over many further k-points): 13 s on 16 vCPUs (AMD EPYC).", "Together these used 29 vCPU-minutes.", "Of these, the runs added for a study of the band edges with spin–orbit coupling (methods run: r²SCAN, r²SCAN+SOC) used 19 vCPU-minutes.", "A calculation may also rest on runs that weren't added for it."]}}